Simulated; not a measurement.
{"formula": "Tl2CrCl3F", "space_group": "Cmmm", "property": "altermagnetism and spin splitting", "method": {"name": "r²SCAN+U+rVV10 (U = 1 eV on Cr)", "program": "dft", "known_error": "Its classing of a given order agreed with a second analysis for all 137 antiferromagnets in our tests, so it is as sure as the calculated order and structure."}, "notes": ["The values leave out spin–orbit coupling.", "The remaining notes are on the crystal's structure and ground state.", "In our tests on five chlorides and bromides, the gap in r²SCAN with a U was up to 1.5 eV too narrow. We have tested no fluoride, whose gap may be several eV too narrow.", "With spin–orbit coupling a gap in r²SCAN+U+rVV10 is usually too narrow, so it needn't be nearer the real one than the gap without.", "r²SCAN+U+rVV10 can choose the wrong magnetic order, or give one to a crystal that really has none.", "With a U, an order of the d orbitals can distort a crystal far more than it really does."], "caution": "The crystal's structure or ground state is in some doubt; see the notes after the results.", "values": {"is_altermagnet": false, "largest_spin_moment_within_a_sphere_μB": 3.04}, "structure": {"cell": {"a": 5.339, "b": 15.396, "c": 3.92}, "sites": [["Tl", "4i", 0, 0.1586, 0], ["Cr", "2c", 0.5, 0, 0.5], ["Cl", "2d", 0, 0, 0.5], ["Cl", "4j", 0, 0.339, 0.5], ["F", "2b", 0.5, 0, 0]], "relaxed_in": "r²SCAN+U+rVV10 (U = 1 eV on Cr)", "starting_structure": "a calculated one from the Alexandria database"}, "ground_state": {"method": "r²SCAN+U+rVV10", "program": "dft", "energy_above_hull_meV_per_atom": 0, "magnetic_order": "antiferromagnetic"}, "notes_on_the_results": {"notes": ["In the calculated order, spins are opposed in all of the Cr–Cr pairs at 3.92 Å and in all at 5.34 Å. The real crystal's pattern can be another.", "It isn't an altermagnet, since a translation takes one spin's atoms to the other's, which makes the two spins' bands the same at every k-point.", "The remaining notes are on the crystal's structure and ground state.", "The crystal's relaxation began in space group Immm with 7 atoms in the primitive cell, and didn't keep that symmetry.", "The lowest calculated mixture of competing phases rests on the fitted energy of Cr, with which that metal's compounds are usually off by 0.1 eV for each of its atoms, and seldom by over 0.3. Alloys and other metal-rich compounds of Cr are left out in r²SCAN+U+rVV10, and one of them might lower the mixture."]}}